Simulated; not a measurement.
{"formula": "Mg5MoRh6", "space_group": "Immm", "property": "optical response and colour of a metal", "method": {"name": "r²SCAN", "program": "dft", "known_error": "In our tests on 21 metals, its reflectance near 633 nm missed the measured one by 4 percentage points in the median, but by 19 to 28 in copper, TiN and AuAl₂, and in an earlier test by 38 in VN."}, "notes": ["The spectrum is that of independent particles, without local fields or spin–orbit coupling. The free electrons' damping isn't calculated, but taken as 0.1 eV. The transitions between bands are smeared by 0.1 eV, and their lifetimes, which would smooth peaks and dips, are left out.", "A reflectance is a flat surface's at normal incidence, and the colour is that of its mirror reflection in daylight. They and ε are means over polarisations. The film is free-standing and has that mean ε, and the sunlight is AM1.5G. The sphere is far smaller than the wavelength, and a value for a range is a mean over photon energy.", "The lowest plasmon is taken as the first energy at which ε₁ rises through zero with an ε₂ under 2, or under 5 if that zero is sharp. The strongest peak of energy loss can lie far higher. Over 8 eV ε₁ often grazes zero, so the plasmon can be many eV wide, and another zero could have counted. Its energy hasn't been tested against measurement."], "values": {"unscreened_plasma_energy_of_free_electrons_eV": 3.92, "least_unscreened_plasma_energy_over_polarisations_eV": 3.24, "polarisation_of_plasmon_and_onset": "along a", "lowest_plasmon_eV": 15.28, "interband_onset_eV": null, "reflectance_percent": {"450 nm": 62, "550 nm": 60, "633 nm": 58, "650 nm": 58}, "permittivity_at_633_nm": {"ε1": 1.9, "ε2": 28}, "interband_ε2": {"0.5 eV": 75, "0.75 eV": 40, "1 eV": 35, "1.25 eV": 29, "1.5 eV": 26, "2 eV": 28, "3 eV": 16, "5 eV": 6.4}, "colour_CIELAB": {"L*": 82, "a*": -1, "b*": -1, "C*": 2}, "sunlight_absorbed_by_an_opaque_piece_percent": 39, "daylight_through_a_10_nm_film_percent": 16, "width_of_hyperbolic_range_eV": 0.0, "absorption_of_a_small_sphere_in_water_um2_per_um3": {"400 to 700 nm": 12, "700 to 1350 nm": 4.7}, "mean_interband_ε2_from_800_to_2500_nm": 37}, "structure": {"cell": {"a": 4.379, "b": 6.189, "c": 13.061}, "sites": [["Mg", "2a", 0, 0, 0], ["Mg", "4i", 0, 0, 0.3286], ["Mg", "4j", 0.5, 0, 0.1666], ["Mo", "2d", 0.5, 0, 0.5], ["Rh", "4h", 0, 0.239, 0.5], ["Rh", "8l", 0, 0.257, 0.1607]], "relaxed_in": "r²SCAN", "starting_structure": "a guess, made by putting other elements into another crystal's structure, and relaxing or resizing it with learned potentials"}, "ground_state": {"method": "r²SCAN", "program": "dft", "energy_above_hull_meV_per_atom": 0, "magnetic_order": "none"}, "notes_on_the_results": {"notes": ["The free electrons' plasma energy is 3.92 eV (4.3 along a, 4.1 along b and 3.2 along c). The plasmon is given for light polarised along a, where the crystal conducts best. That polarisation's ε₁ first rises through zero at 1.40 eV, but with an ε₂ of 25 that is too damped to count as a plasmon. The lowest zero that is sharp, or has little loss, is the plasmon at 15.28 eV.", "For light polarised along a, the ε₂ of the transitions between bands is already over 1 at 0.3 eV, the lowest energy that is looked at, so no onset is given. A clear window, in which it stays under 1 just above the plasmon, is looked for only where the plasmon lies under 5 eV.", "The absorption of a small sphere of it in water has no strong, clear peak between 0.5 and 5 eV, but rises to 83 μm² per μm³ by 5 eV. The sphere's plasmon needs ε₁ near −3.5 and a small ε₂.", "From 0.75 eV to 1.40 eV, ε₁ is negative for one polarisation and positive for another, and that is the widest of several such stretches. But to count as hyperbolic it has to be larger in size than ε₂ in both, and no such range is 0.05 eV wide. Within that stretch it comes nearest at 1.04 eV, where ε is −5.6 + 33i along a, −3.7 + 33i along b and 5.6 + 42i along c."]}, "run_times": {"this_property": ["r²SCAN single point with independent-particle optics (12 atoms, 320 k-points, 160-point k-mesh for the optics, 174 bands, k·p interpolation between the k-points): 2.4 min on 4 vCPUs (AMD EPYC)."]}}